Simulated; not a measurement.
{"material": "amorphous SiO₂/largely crystalline HfO₂ with an oxide layer of 75% Mo and 25% Dy", "family": "dipole layers between amorphous silica and largely crystalline hafnia", "design": {"dopant": "Mo", "codopant": "Dy", "share": 25}, "added_cations_1e14_per_cm2": {"Dy": 1.81, "Mo": 5.44}, "method": "Learned potentials made this structure. NEP89 quenched the two films, and PET-MAD relaxed them, and then, with every mass set to 25 u, melted the middle of the stack at 5000 K, held it at 3200 K for 4.5 ps, cooled it to 1400 K in 9 ps and then to 100 K, and relaxed it. r²SCAN in our DFT code at 500 eV (PAW, Γ point, dipole correction) then relaxed it for up to 12 steps, towards 0.12 eV/Å. Atoms tagged 0 stayed where the potentials put them, and those tagged 2 moved as one body. The undoped stacks' and crystalline oxides' values were calculated beforehand in our DFT code, with the same PAW files. A threshold shift is the vacuum step of a blank, which is the same stack with a layer of HfO₂, less this stack's. The learned potential is poor for open 4f shells, so it melted Y in place of Dy, and only the DFT relaxation tells the two apart. There Dy is trivalent, with its 4f electrons held in the core, so their levels are left out of the gap.", "check_against_measurements": "This method missed its check: for six elements, differences between mean shifts were 0.32 V off, where 0.25 was allowed and predicting no change gives 0.44. That supports a large change's direction, and not its size. The other quantities are unchecked. Measured with Dy alone, in other stacks: about −0.25 V from a 1 nm cap, of which an unknown share reached the interface (Van Elshocht et al., Journal of Vacuum Science and Technology B 27, 209, 2009). No measured shift was compared for Mo.", "limits": "There is no silicon channel, gate metal or fixed charge, and the layer was put at the interface by hand. The potentials have no explicit long-range electrostatics. PET-MAD's energies favour large dipoles more than r²SCAN's do, so it probably exaggerates differences between layers. The slab's free faces can set its gap. The melt's height is fixed by an assumed volume for each oxide, which the added thickness mostly repeats.", "note": "This is one small glass. Its step scatters from glass to glass by 0.6 to 1.2 V, depending on the layer, so only the mean of many is a prediction. A state's shares are as our DFT code divides it among the atoms, and another division would give other shares.", "caution": "Some of these results are doubtful; see the notes after them.", "zero_of_the_shifts": "The blank only adds HfO₂ to HfO₂, which should shift nothing, yet its vacuum step lies 0.26 ± 0.05 V from that of the stack with no layer, for an unknown cause. So the zero of these shifts is unsure by about that much, and those from the blank were mostly more negative than the measured ones. This layer's mean shift is negative from the blank and positive from the stack with no layer, so the calculation doesn't show which way it moves a threshold.", "threshold_shift_of_all_cells_V": {"mean": -0.153, "standard_error": 0.077, "cells": 123, "mean_from_the_stack_with_no_layer": 0.105}, "r2SCAN": {"vacuum_step_hafnia_less_silica_eV": -1.332, "slab_gap_eV": 2.652, "highest_filled_state_shares": {"Si": 0.0, "O": 0.94, "Hf": 0.05, "Mo": 0.0, "Dy": 0.0}, "lowest_empty_state_shares": {"Si": 0.01, "O": 0.36, "Hf": 0.04, "Mo": 0.59, "Dy": 0.0}, "threshold_shift_V": -0.072, "largest_force_left_eV_per_angstrom": 0.112, "dopants": {"Dy": {"effective_coordination_number": 5.81, "oxygen_bond_angstrom": 2.281, "share_of_its_oxygens_on_Si": 0.0, "share_of_its_oxygens_on_Hf": 0.23}, "Mo": {"effective_coordination_number": 3.99, "oxygen_bond_angstrom": 1.786, "share_of_its_oxygens_on_Si": 0.08, "share_of_its_oxygens_on_Hf": 0.46}}, "Si_O_Si_bridges": 47, "oxygens_on_one_Si": 2, "O_O_bonds": 0}, "structure_from_the_learned_potentials": {"cell_angstrom": [10.5, 10.5, 30.0], "elements": "Si O Si O O Si Si O Si O O O O Si O Si O O O O Si O Si O O Si Si Si O O O O Si O O Si O O O Si O O O Si O Si O O O O O O O Si Si O O O O O O O Si Si Si O Si O O Si O O O Hf O O O Hf Hf O Hf O O O O O O O O O O Hf O O O Hf O O O Hf O O O O O Hf O O O Hf O Hf O Hf Hf O Hf O O O O O Hf Hf O Hf Hf O O O Hf O Hf Hf O O Hf O O O Hf O Hf Hf Mo O O O O O O Mo O O O O Dy O O O O Mo O O Mo Dy Mo O O O O O Mo", "tags": "00001100011011111111101000011110101011010100110101001100111000000000110012211121221212212221111111212211222122122122121112221111221221122122211111111111111111111111111111111", "positions_angstrom": [[4.75, 7.036, 8.461], [2.42, 5.132, 5.715], [0.911, 1.338, 5.98], [9.968, 1.146, 5.211], [8.196, 0.649, 11.798], [7.208, 5.537, 9.122], [4.015, 5.354, 6.092], [6.361, 6.863, 8.671], [9.177, 10.267, 5.644], [10.238, 7.871, 9.694], [5.52, 0.817, 11.678], [8.077, 5.046, 7.813], [1.755, 3.555, 12.587], [4.159, 0.664, 10.805], [6.06, 4.615, 9.878], [0.204, 7.98, 11.282], [2.657, 4.305, 10.226], [10.084, 6.616, 11.9], [4.52, 0.786, 9.22], [2.084, 8.897, 9.133], [1.583, 4.798, 9.147], [4.184, 5.686, 7.701], [2.955, 8.434, 10.427], [8.884, 2.545, 7.926], [4.571, 6.675, 5.304], [6.017, 2.934, 6.068], [1.333, 4.062, 6.308], [6.932, 1.446, 11.21], [1.822, 7.795, 11.407], [6.392, 5.512, 12.436], [3.595, 9.707, 11.149], [9.097, 10.41, 7.284], [0.213, 3.011, 12.728], [2.568, 8.235, 5.324], [3.082, 1.811, 11.151], [8.727, 3.839, 6.952], [10.197, 9.44, 11.754], [7.018, 1.298, 9.583], [7.56, 3.459, 5.863], [9.662, 5.292, 11.029], [10.188, 4.301, 6.315], [6.934, 2.992, 11.698], [1.618, 2.688, 5.474], [0.97, 7.788, 8.676], [1.706, 6.349, 8.721], [9.729, 0.434, 11.306], [4.386, 8.223, 7.4], [0.142, 1.553, 12.027], [6.209, 0.022, 7.319], [9.816, 0.684, 9.704], [0.701, 8.116, 7.142], [10.209, 9.089, 5.123], [0.112, 4.732, 9.825], [2.972, 3.382, 11.512], [6.171, 10.5, 5.689], [0.667, 1.459, 7.579], [8.271, 5.708, 10.33], [4.439, 3.897, 11.983], [4.103, 7.39, 9.915], [5.818, 1.536, 5.228], [7.659, 10.104, 5.114], [1.819, 3.884, 7.83], [4.148, 8.184, 5.778], [5.887, 1.155, 8.429], [1.2, 8.951, 5.838], [4.926, 4.071, 5.675], [9.696, 1.158, 8.17], [5.078, 9.391, 5.188], [1.156, 6.071, 16.335], [5.944, 4.257, 11.471], [1.77, 10.483, 5.849], [5.759, 2.565, 7.638], [0.32, 0.902, 15.868], [4.219, 2.47, 24.462], [0.219, 9.474, 22.874], [9.134, 8.775, 14.667], [6.471, 8.148, 14.096], [5.393, 9.656, 20.79], [6.885, 7.72, 23.359], [9.348, 0.697, 21.017], [4.221, 5.969, 24.461], [3.076, 0.721, 24.884], [6.69, 0.757, 21.2], [5.518, 7.719, 24.832], [4.156, 0.868, 20.932], [0.221, 5.972, 22.874], [5.469, 9.473, 22.875], [6.389, 7.814, 21.128], [0.266, 4.22, 24.828], [7.995, 2.47, 23.07], [7.997, 5.971, 23.068], [7.929, 4.173, 19.623], [3.74, 9.286, 19.683], [1.19, 3.581, 17.452], [0.83, 1.375, 18.986], [5.398, 5.857, 20.79], [9.125, 2.562, 19.267], [1.447, 0.696, 21.247], [8.325, 4.22, 24.881], [0.077, 5.845, 20.751], [5.466, 2.472, 22.875], [3.077, 7.721, 24.883], [9.27, 4.286, 21.083], [1.308, 7.725, 21.26], [0.216, 2.469, 22.871], [9.47, 2.469, 24.458], [3.074, 4.221, 24.886], [7.706, 8.06, 17.248], [5.516, 4.219, 24.831], [9.473, 9.469, 24.462], [3.652, 8.72, 15.55], [9.47, 5.969, 24.459], [0.269, 0.721, 24.831], [5.179, 2.598, 20.697], [1.634, 4.221, 23.358], [2.747, 9.471, 23.072], [0.194, 10.415, 17.666], [5.469, 5.97, 22.874], [6.664, 4.192, 21.263], [9.286, 7.58, 20.606], [1.261, 4.137, 21.147], [8.327, 0.722, 24.886], [4.221, 9.471, 24.46], [6.884, 0.72, 23.36], [6.663, 9.648, 19.216], [10.407, 9.333, 20.806], [7.753, 7.878, 19.152], [6.78, 5.962, 19.291], [2.744, 2.471, 23.073], [2.748, 5.969, 23.072], [2.66, 0.532, 19.553], [5.517, 0.722, 24.833], [1.633, 0.72, 23.356], [10.219, 4.978, 17.049], [5.391, 0.229, 16.108], [7.996, 9.471, 23.078], [1.636, 7.72, 23.357], [0.269, 8.571, 16.807], [8.327, 7.718, 24.885], [0.268, 7.722, 24.83], [6.883, 4.22, 23.357], [8.042, 1.127, 14.754], [7.99, 0.841, 19.485], [0.082, 2.414, 20.727], [5.614, 6.655, 13.72], [3.984, 7.02, 13.281], [3.086, 7.531, 17.726], [4.227, 4.289, 20.615], [9.248, 9.618, 19.083], [8.734, 0.694, 17.232], [2.498, 0.143, 17.366], [3.638, 10.465, 15.84], [1.308, 6.282, 19.15], [3.664, 4.908, 17.259], [10.224, 2.87, 14.27], [9.366, 5.48, 18.774], [3.026, 6.651, 15.55], [5.273, 5.873, 15.232], [3.078, 0.566, 14.362], [3.744, 6.902, 20.348], [9.657, 4.063, 12.077], [10.28, 7.619, 15.338], [6.604, 2.528, 19.246], [1.289, 9.278, 19.248], [9.325, 1.888, 15.629], [7.287, 9.536, 15.779], [2.491, 7.643, 19.322], [3.459, 2.44, 16.119], [8.942, 3.399, 16.549], [9.263, 6.114, 15.602], [3.596, 2.341, 18.947], [1.137, 7.545, 14.242], [2.979, 3.339, 17.488]]}, "structure_after_r2SCAN": {"cell_angstrom": [10.5, 10.5, 30.0], "elements": "Si O Si O O Si Si O Si O O O O Si O Si O O O O Si O Si O O Si Si Si O O O O Si O O Si O O O Si O O O Si O Si O O O O O O O Si Si O O O O O O O Si Si Si O Si O O Si O O O Hf O O O Hf Hf O Hf O O O O O O O O O O Hf O O O Hf O O O Hf O O O O O Hf O O O Hf O Hf O Hf Hf O Hf O O O O O Hf Hf O Hf Hf O O O Hf O Hf Hf O O Hf O O O Hf O Hf Hf Mo O O O O O O Mo O O O O Dy O O O O Mo O O Mo Dy Mo O O O O O Mo", "tags": "00001100011011111111101000011110101011010100110101001100111000000000110012211121221212212221111111212211222122122122121112221111221221122122211111111111111111111111111111111", "positions_angstrom": [[4.75, 7.036, 8.461], [2.42, 5.132, 5.715], [0.911, 1.338, 5.98], [9.968, 1.146, 5.211], [8.227, 0.601, 11.774], [7.229, 5.545, 9.127], [4.015, 5.354, 6.092], [6.361, 6.863, 8.671], [9.177, 10.267, 5.644], [10.241, 7.872, 9.696], [5.554, 0.756, 11.661], [8.077, 5.046, 7.813], [1.805, 3.574, 12.545], [4.18, 0.65, 10.808], [6.104, 4.61, 9.894], [0.216, 7.978, 11.278], [2.732, 4.319, 10.194], [10.092, 6.626, 11.914], [4.53, 0.773, 9.221], [2.081, 8.897, 9.134], [1.612, 4.798, 9.151], [4.184, 5.686, 7.701], [2.955, 8.435, 10.422], [8.884, 2.545, 7.926], [4.571, 6.675, 5.304], [6.017, 2.934, 6.068], [1.333, 4.062, 6.308], [6.959, 1.391, 11.192], [1.832, 7.774, 11.394], [6.567, 5.416, 12.453], [3.574, 9.711, 11.151], [9.097, 10.41, 7.284], [0.275, 3.016, 12.723], [2.568, 8.235, 5.324], [3.144, 1.832, 11.148], [8.727, 3.839, 6.952], [10.257, 9.452, 11.75], [7.034, 1.278, 9.566], [7.56, 3.459, 5.863], [9.689, 5.288, 11.055], [10.188, 4.301, 6.315], [6.966, 2.932, 11.684], [1.618, 2.688, 5.474], [0.97, 7.788, 8.676], [1.702, 6.347, 8.718], [9.766, 0.434, 11.295], [4.386, 8.223, 7.4], [0.163, 1.57, 12.008], [6.209, 0.022, 7.319], [9.84, 0.683, 9.698], [0.701, 8.116, 7.142], [10.209, 9.089, 5.123], [0.167, 4.711, 9.883], [3.034, 3.405, 11.485], [6.171, 10.5, 5.689], [0.667, 1.459, 7.579], [8.32, 5.711, 10.313], [4.494, 3.92, 11.986], [4.105, 7.396, 9.91], [5.818, 1.536, 5.228], [7.659, 10.104, 5.114], [1.819, 3.884, 7.83], [4.148, 8.184, 5.778], [5.887, 1.155, 8.429], [1.2, 8.951, 5.838], [4.926, 4.071, 5.675], [9.696, 1.158, 8.17], [5.078, 9.391, 5.188], [1.451, 5.883, 16.418], [6.013, 4.22, 11.479], [1.77, 10.483, 5.849], [5.759, 2.565, 7.638], [0.59, 0.735, 15.814], [4.54, 2.235, 24.419], [0.54, 9.238, 22.83], [9.452, 8.496, 14.62], [6.739, 8.067, 14.091], [5.717, 9.424, 20.746], [7.206, 7.485, 23.316], [9.668, 0.451, 20.997], [4.542, 5.733, 24.418], [3.397, 0.485, 24.84], [7.011, 0.519, 21.16], [5.839, 7.483, 24.788], [4.492, 0.657, 20.871], [0.542, 5.737, 22.83], [5.79, 9.237, 22.832], [6.74, 7.596, 21.09], [0.587, 3.984, 24.785], [8.316, 2.235, 23.027], [8.318, 5.735, 23.025], [8.265, 3.936, 19.565], [4.072, 9.089, 19.627], [1.534, 3.255, 17.203], [1.136, 1.139, 18.95], [5.756, 5.639, 20.745], [9.443, 2.308, 19.249], [1.776, 0.446, 21.202], [8.646, 3.985, 24.838], [0.417, 5.589, 20.696], [5.787, 2.236, 22.832], [3.398, 7.486, 24.84], [9.582, 4.062, 21.041], [1.654, 7.51, 21.215], [0.537, 2.234, 22.828], [9.792, 2.234, 24.415], [3.396, 3.986, 24.843], [8.118, 7.842, 17.214], [5.838, 3.984, 24.788], [9.794, 9.234, 24.418], [3.768, 8.568, 15.502], [9.791, 5.734, 24.415], [0.59, 0.486, 24.787], [5.505, 2.388, 20.652], [1.955, 3.985, 23.314], [3.068, 9.236, 23.028], [0.509, 10.202, 17.602], [5.79, 5.734, 22.831], [6.996, 3.957, 21.212], [9.647, 7.341, 20.531], [1.584, 3.887, 21.092], [8.648, 0.487, 24.843], [4.542, 9.235, 24.417], [7.205, 0.485, 23.317], [6.986, 9.417, 19.168], [10.762, 9.102, 20.756], [8.103, 7.667, 19.11], [7.156, 5.742, 19.25], [3.065, 2.236, 23.03], [3.069, 5.734, 23.028], [2.99, 0.315, 19.502], [5.838, 0.487, 24.79], [1.954, 0.484, 23.313], [10.542, 4.687, 16.98], [5.7, -0.071, 16.038], [8.317, 9.235, 23.034], [1.957, 7.485, 23.314], [0.654, 8.392, 16.717], [8.648, 7.482, 24.842], [0.589, 7.486, 24.786], [7.204, 3.985, 23.314], [8.339, 0.894, 14.699], [8.307, 0.604, 19.465], [0.394, 2.163, 20.694], [5.871, 6.574, 13.759], [4.239, 6.925, 13.33], [3.508, 7.295, 17.729], [4.571, 4.091, 20.527], [9.593, 9.405, 19.046], [9.022, 0.43, 17.18], [2.806, 0.008, 17.309], [3.927, 10.301, 15.775], [1.714, 6.031, 19.139], [3.929, 4.674, 17.185], [10.408, 2.829, 14.295], [9.781, 5.186, 18.736], [3.313, 6.472, 15.592], [5.568, 5.796, 15.283], [3.39, 0.42, 14.296], [4.116, 6.737, 20.376], [9.687, 4.073, 12.13], [10.592, 7.355, 15.323], [6.926, 2.293, 19.201], [1.636, 9.042, 19.183], [9.585, 1.694, 15.595], [7.66, 9.366, 15.765], [2.851, 7.414, 19.307], [3.971, 2.202, 16.056], [9.152, 3.119, 16.614], [9.59, 5.824, 15.568], [3.9, 2.136, 18.891], [1.426, 7.197, 14.223], [3.327, 3.071, 17.382]]}, "notes_on_the_results": {"known_limit": "Where our DFT code holds a lanthanide's 4f shell in the core, it uses pslibrary's PAW files with an added f projector. That projector was set by agreement with VASP, so a repeat in VASP isn't wholly independent. "}, "run_times": ["melt and quench of 2 cells with the learned potential PET-MAD, 64 runs (173 atoms): 3,286 to 8,444 s each on 4 vCPUs (AMD EPYC, Intel Xeon).", "r²SCAN relaxation in our DFT code, 126 runs (173 atoms): 131 to 970 s each on 16 vCPUs (AMD EPYC, Intel Xeon).", "HSE06 single point in our DFT code, 4 runs (173 atoms): 811 to 1,374 s each on 16 vCPUs (AMD EPYC, Intel Xeon)."]}